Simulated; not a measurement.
{"formula": "Sr2Cr2O7", "space_group": "P-1", "property": "relaxed structure and formation energy", "method": {"name": "r²SCAN+U (U = 1 eV on Cr)", "program": "dft", "known_error": "On oxides and halides with a U in our tests, it missed measured formation enthalpies by 0.03 eV per atom and volumes by 1% on average. Its competing phases and elements may have used any of our builds. Put on one zero, their energies agreed within 0.13 meV per atom in nine of ten, but about one magnetic run in fifty ended in another state."}, "notes": ["DFT took every step of the relaxation. No distortion of lower symmetry was looked for, except any that an order of spins or orbitals brings, so the crystal may be unstable against one.", "The hull is built from a list of measured and predicted phases of these elements, in the same method. Most of those were relaxed by a learned potential and then loosely by DFT, which in a few left the potential's cell as it was.", "The energies of the metals with a U, and of O₂, F₂ and Cl₂, each have a shift that is fitted to measured formation enthalpies.", "A label such as Sr1 counts that element's sites, in the structure's order.", "The formation energy is relative to fcc Sr (ferromagnetic in r²SCAN, unlike the real metal; the moments lower that metal by about 8 meV per Sr atom), Cr's fitted energy and O₂'s fitted energy.", "r²SCAN+U can choose the wrong magnetic order, or give one to a crystal that really has none."], "caution": "Some of these results are doubtful; see the notes after them.", "structure": {"cell": {"a": 7.035, "b": 7.061, "c": 12.889, "alpha": 81.27, "beta": 86.05, "gamma": 89.52}, "sites": [["Sr", "2i", 0.0764, 0.3531, 0.1581], ["Sr", "2i", 0.2256, 0.7539, 0.342], ["Sr", "2i", 0.3408, 0.2731, 0.858], ["Sr", "2i", 0.3625, 0.8818, 0.6376], ["Cr", "2i", 0.1497, 0.8209, 0.0828], ["Cr", "2i", 0.17, 0.2057, 0.4093], ["Cr", "2i", 0.233, 0.402, 0.6079], ["Cr", "2i", 0.4393, 0.7903, 0.8892], ["O", "2i", 0.0124, 0.3195, 0.9561], ["O", "2i", -0.0003, 0.8745, 0.656], ["O", "2i", 0.0636, 0.9781, 0.1547], ["O", "2i", 0.0783, 0.4195, 0.7137], ["O", "2i", 0.0861, 0.2851, 0.5298], ["O", "2i", 0.297, 0.6562, 0.829], ["O", "2i", 0.2979, 0.9275, 0.9713], ["O", "2i", 0.2963, 0.6116, 0.5409], ["O", "2i", 0.305, 0.3712, 0.3377], ["O", "2i", 0.2976, 0.6724, 0.1571], ["O", "2i", 0.3133, 0.015, 0.4474], ["O", "2i", 0.3836, 0.3155, 0.0475], ["O", "2i", 0.4048, 0.2545, 0.6544], ["O", "2i", 0.5221, 0.9681, 0.7945]], "relaxed_in": "r²SCAN+U (U = 1 eV on Cr)", "before_relaxation": {"source": "a calculated one from the Materials Project", "space_group": "P-1", "cell": {"a": 7.126, "b": 7.213, "c": 13.081, "alpha": 82.32, "beta": 87.57, "gamma": 88.86}, "sites": [["Sr", "2i", 0.0764, 0.3458, 0.1559], ["Sr", "2i", 0.2346, 0.7247, 0.3511], ["Sr", "2i", 0.3313, 0.2636, 0.8597], ["Sr", "2i", 0.3734, 0.8758, 0.6375], ["Cr", "2i", 0.155, 0.8127, 0.0887], ["Cr", "2i", 0.1644, 0.1952, 0.4083], ["Cr", "2i", 0.2304, 0.3965, 0.6083], ["Cr", "2i", 0.4321, 0.7827, 0.894], ["O", "2i", 0.0057, 0.3306, 0.9515], ["O", "2i", 0.0149, 0.8742, 0.6555], ["O", "2i", 0.0651, 0.9783, 0.1542], ["O", "2i", 0.0759, 0.4167, 0.7116], ["O", "2i", 0.0827, 0.2854, 0.5263], ["O", "2i", 0.2912, 0.6448, 0.8345], ["O", "2i", 0.2958, 0.9192, 0.9779], ["O", "2i", 0.3008, 0.602, 0.5436], ["O", "2i", 0.3021, 0.3531, 0.3366], ["O", "2i", 0.3066, 0.6704, 0.166], ["O", "2i", 0.3101, 0.0034, 0.4455], ["O", "2i", 0.3775, 0.3135, 0.0464], ["O", "2i", 0.4031, 0.247, 0.6557], ["O", "2i", 0.4971, 0.9634, 0.801]]}}, "values": {"formation_energy_eV_per_atom": -2.494, "energy_above_hull_meV_per_atom": 70, "band_gap_eV": 0.55, "gap_is_direct": false, "least_direct_gap_eV": 0.63, "density_g_per_cm3": 4.12, "volume_Å3_per_atom": 14.35, "magnetic_order": "ferromagnetic", "kind_of_order_is_decided_in_this_method": false, "net_moment_μB_per_formula_unit": 2.0, "dimensions_of_bonding": 3, "is_polar": false, "nearest_neighbours_Å": {"Cr–O": 1.64, "Sr–O": 2.5}, "neighbours": {"Sr1": "9 O at 2.54 to 2.93 Å", "Sr2": "10 O at 2.55 to 3.06 Å", "Sr3 and Sr4": "8 O at 2.50 to 2.94 Å [more O from 3.39 Å]", "Cr1, Cr2, Cr3 and Cr4": "4 O at 1.64 to 1.79 Å [CrO₄ tetrahedron, angles 100 to 119°]", "O1, O4, O6, O9, O13 and O14": "1 Cr at 1.64 to 1.71 Å and 3 Sr at 2.54 to 2.95 Å", "O2": "1 Cr at 1.66 Å and 3 Sr (1 at 2.55, 1 at 2.70 and 1 at 3.06 Å)", "O3 and O8": "1 Cr at 1.64 Å and 2 Sr at 2.50 to 2.97 Å", "O5 and O7": "2 Cr at 1.78 to 1.79 Å (123 to 124° apart) and 1 Sr at 2.64 to 2.66 Å", "O10 and O11": "1 Cr at 1.71 Å and 3 Sr at 2.52 to 2.75 Å", "O12": "1 Cr at 1.65 Å and 2 Sr at 2.54 Å"}, "shortest_distances_of_other_pairs_Å": {"Cr–Cr": 3.14, "Sr–Cr": 3.29, "Sr–Sr": 3.88}, "lowest_mixture_of_other_formulas": [{"formula": "SrCrO4", "space_group": "P2_1/c", "share_of_atoms": 0.545, "formation_energy_eV_per_atom": -2.479, "structure_is_from": "the Materials Project"}, {"formula": "Sr3Cr2O8", "space_group": "C2", "share_of_atoms": 0.295, "formation_energy_eV_per_atom": -2.668, "structure_is_from": "the Materials Project"}, {"formula": "SrCr2O4", "space_group": "Pmmn", "share_of_atoms": 0.159, "formation_energy_eV_per_atom": -2.66, "structure_is_from": "the Materials Project"}], "energy_above_that_mixture_meV_per_atom": 70}, "notes_on_the_results": {"notes": ["Through its 8 to 10 O, each Sr shares faces with 1 to 3 Sr, edges with 2 to 4 Sr and 2 to 3 Cr, and corners with 2 to 4 Sr and 4 to 5 Cr. Through their 4 O, Cr1, Cr3 and Cr4 each share edges with 2 Sr, and corners with 5 Sr and 1 Cr (Cr–O–Cr 123 to 124°). Through its 4 O, Cr2 shares edges with 3 Sr, and corners with 4 Sr and 1 Cr (Cr–O–Cr 124°).", "Started from a learned potential's guess instead, DFT ends with 18 of the 44 atoms over 0.15 Å from the places that are given, by up to 0.42 Å for Sr. That is 57 meV higher for all 44 atoms together, though on another k-mesh.", "No other structure of this formula was found to lie lower.", "The magnetic order is undecided, since the lowest states are too close to rank with confidence.", "The gap depends on the order: in r²SCAN+U and on the same k-points, another state, with opposed spins and no net moment, has a gap that is 0.10 eV wider.", "Occupations of the d shells' natural orbitals, out of 1 for each spin, with U = 1 eV on Cr: Cr1, majority 0.94, 0.45, 0.43 × 2, 0.38 and minority 0.39, 0.38, 0.35, 0.32, 0.26; Cr2, majority 0.94, 0.45, 0.43 × 2, 0.38 and minority 0.39 × 2, 0.35, 0.33, 0.26; Cr3, majority 0.95, 0.46, 0.44, 0.43, 0.37 and minority 0.39 × 2, 0.34, 0.32, 0.25; Cr4, majority 0.95, 0.46, 0.44, 0.43, 0.37 and minority 0.39, 0.38, 0.34, 0.32, 0.25.", "The electrons with a U may settle in several states, and this is the lowest that a search found in this cell.", "The band gap is indirect, from a point near k = (0.49, −0.41, 0.33) to Γ. Both edges of the gap belong to the majority spin. The least direct gap within one spin lies at a point near k = (0.34, −0.19, 0.18). Here k is in the reciprocal axes of the conventional cell.", "In our tests on oxides of tetravalent or pentavalent Cr, so narrow a gap in r²SCAN with a U was typically a quarter of HSE06's. So it may be several times too narrow, though the only one that we could set against measurement was too wide."]}, "run_times": {"relaxation_and_ground_state": ["The learned potential PET-OMat, first guess at the structure, which DFT may not use (44 atoms): 21 s on 4 vCPUs (Intel Xeon).", "r²SCAN+U single point, 132 runs: from 11 s (44 atoms, 12 k-points, spin-polarised, light settings) to 5.8 min (44 atoms, 80 k-points, spin-polarised) on 16 vCPUs, summing to 2.5 h.", "r²SCAN+U search for the lowest filling of the orbitals, 4 runs (44 atoms, 4 k-points, spin-polarised, light settings): 89 s to 14 min each on 4 vCPUs (Intel Xeon), summing to 30 min.", "r²SCAN+U relaxation, 3 runs (44 atoms, spin-polarised): from 51 s (16 k-points, 9 steps) to 3.5 min (32 k-points, 5 steps) on 16 vCPUs, summing to 6.7 min.", "r²SCAN+U single point with band energies, 2 runs (44 atoms, 96 k-points, spin-polarised): 1.9 min (bands at 99 k-points) and 4.8 min (bands at 133 k-points) on 16 vCPUs.", "Together these used 46 vCPU-hours."]}}